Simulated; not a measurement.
{"fragment": "CH3", "formula": "CH3", "covered_by": "F*, 14 in the cell, or 13.6 a nm²", "face": "Ir(111)", "about": "Part of a network of reactions for the thermal atomic layer deposition of Ir on itself. The slab was cut from the crystal at rev-vdW-DF2's lattice (a = 3.859 Å), and is 11.1 Å thick, with its lowest 67% of atoms held. In rev-vdW-DF2's tests of this slab with Cl, CO and an adatom, a finer k-mesh than the energies' moved an energy of adsorption by up to 0.02 eV (1.0%), a wider cell (where the site was the same) by 0.05 eV (2.3%), and more held layers by 0.06 eV (2.9%), where the percentages are of those energies' mean size.", "method": "Plane-wave PAW DFT in our DFT code. rev-vdW-DF2 made the structures and vibrations, from starts that learned potentials proposed, and r²SCAN+rVV10, optB88-vdW and RPBE are single points on those structures. optB88-vdW is close kin to rev-vdW-DF2, so their agreement shows little. RPBE has no dispersion, so it binds large fragments too weakly, to the slab and to each other. A star marks what is adsorbed. Energies are electronic, with no zero-point energy unless they say so. PET-MAD ran with D3 dispersion. The slab is Ir96, with its lowest 64 atoms held, in a cell of 1.03 nm² by 27.5 Å, with a dipole correction. Its k-mesh is 2×2 shifted for structures and 3×3 shifted for energies, which are extrapolated from a Gaussian smearing of 0.2 eV. Each energy had a search for lower electronic states. rev-vdW-DF2's also tested for a magnet, and the other methods have spin only where it found one. In a bond or a structure the slab's atoms are marked (s) and the layer's (l), and z is from the slab's highest atom under the layer alone. Atoms count as bonded within 1.22 times the sum of their covalent radii plus 0.1 Å, and hollows of different stacking aren't told apart. Wavenumbers are with the slab held still, so by the reduced mass the stretch of a bond to one of its atoms is too low, by up to about half where that atom is much the lighter. The layer is held still too, so the stretch of a heavy atom's bond to one of its light atoms can be several times too low. The layer's copies are spectators, and whatever the equation names is added to them. Every structure has that same count, which stay whole on the slab but are arranged anew, and its energy is taken against the layer alone, as its own search arranged it, which needn't be the lowest way. What is added can squeeze the spectators into the rest of a small cell, which can cost more than on a wide face at this coverage. Only a metal atom that is added, bare or in a complex, may bond to spectators, and not if one of its ligands is their like. Any other bond to one counts as another species, and so as another step. Whether such a layer would form, or last at a process's temperature, isn't tested here.", "the_layer_alone_in_rev-vdW-DF2": {"copies_by_their_bonds": {"F to 1 Ir": 14}}, "known_errors": ["Against 9 binding energies of H, O and small molecules on Ru, Rh and Ir, derived from measurements, the mean absolute error was 0.33 eV (29% of the mean size) in rev-vdW-DF2, 0.49 (43%) in r²SCAN+rVV10, 0.33 (29%) in optB88-vdW and 0.29 (25%) in RPBE. In rev-vdW-DF2, all of them were too strong. RPBE's error is mostly that of NH₃ and two alkanes, which it binds too weakly or not at all. In rev-vdW-DF2, 7 differences between them of over 0.2 eV (0.61 on average) were 25% off, and 100% had the right sign. So rev-vdW-DF2 missed our pass mark (0.2 eV and 25%, with differences under 50% off and 85% right in sign). Trends between faces are barely tested. No measured case had a halogen, a precursor or a large ligand, or was on Mo or a compound.", "That check is of clean faces. Among spectators only two values were checked, water's binding among O on Ru and CO's barrier to burning among O on Rh (with 0.44 of a layer, against the measured 0.5), and the mean absolute error was 0.18 eV (20% of the mean size) in rev-vdW-DF2, 0.33 (37%) in r²SCAN+rVV10, 0.18 (21%) in optB88-vdW and 0.27 (30%) in RPBE. These are too few for a pass.", "A lower arrangement may exist. A fragment that is no step's reactant has seldom had such a start.", "Of 161 random states and tops on covered faces, a search twice as long from another seed found one lower by over 0.1 eV for 29 (18%), by 1.12 eV at most, and only a higher one for 25. It found one for 1 of the 2 that had none.", "In 14 random cases with no spin in the narrower cells, VASP's r²SCAN+rVV10 gave the saddles' heights over their two ends within 0.008 eV of this program's on average (1.0% of their mean size), and 0.04 eV at worst."], "search": "The learned potential PET-MAD relaxed 72 starts, and then 32 changes to the lowest. Some were set aside, as it bonded to a spectator (22 starts). Another learned potential relaxed the lowest again. DFT relaxed 2 of the proposed structures.", "reaction": "CH3(g) → CH3*", "its_energy_eV": {"covered": {"rev-vdW-DF2": -2.49, "r²SCAN+rVV10": -2.49, "optB88-vdW": -2.45, "RPBE": -1.57, "range": "0.92 eV, 41% of their mean size (0.04 eV without RPBE)", "signs": "agree"}, "clean": {"rev-vdW-DF2": -2.22, "r²SCAN+rVV10": -2.16, "optB88-vdW": -2.19, "RPBE": -1.69}}, "rise_from_the_clean_face_eV": {"rev-vdW-DF2": -0.27, "r²SCAN+rVV10": -0.33, "optB88-vdW": -0.26, "RPBE": 0.12, "range": "0.45 eV, 184% of their mean size (0.07 eV without RPBE)", "signs": "differ, but only by RPBE's"}, "in_rev-vdW-DF2": {"bonded": "C to 1 Ir", "bonded_on_the_clean_face": "C to 1 Ir", "bonds_to_the_slab_Å": {"C1–Ir(s)": [2.1]}, "own_bonds_Å": {"C1–H2": 1.1, "C1–H3": 1.1, "C1–H4": 1.1}, "bader_charge_e": 0.16, "bader_charges_e": {"C1": -0.17, "H2": 0.13, "H3": 0.06, "H4": 0.13}, "work_function_eV": {"the_layer_alone": 8.56, "with_it": 8.2}, "wavenumbers_cm-1": "206 233 314 455 725 737 1177 1308 1311 2909 3015 3043", "to_the_nearest_spectators_Å": ["H2–F(l) 1.97", "H4–F(l) 1.98", "C1–F(l) 2.72"], "structure_Å": "C1 0.00 0.00 2.13; H2 0.53 -0.90 2.47; H3 -1.06 -0.03 2.43; H4 0.48 0.92 2.47; Ir(s) 0.18 0.00 0.03; F(l) 1.62 -2.44 1.89; F(l) 1.63 2.43 1.90; F(l) -1.19 -2.43 1.89"}, "run_times": ["a search for a fragment's layers with the learned potential PET-MAD (118 atoms): 2,085 s on 16 vCPUs (AMD EPYC).", "anneals by molecular dynamics, and relaxations with a learned potential, and not DFT (110 atoms): 94 s on one shared H100.", "relaxations with a learned potential, and not DFT, 2 runs (110 to 114 atoms): 1 s each on one shared H100.", "rev-vdW-DF2 relaxation of a slab in our DFT code, 6 runs (110 to 114 atoms): 66 to 175 s each on 16 vCPUs (AMD EPYC, Intel Xeon).", "rev-vdW-DF2 single point on a slab in our DFT code, with a search for lower electronic states, 3 runs (110 to 114 atoms): 64 to 758 s each on 16 vCPUs (AMD EPYC).", "a search for a fragment's poses with the learned potential PET-MAD (100 atoms): 99 s on 16 vCPUs (AMD EPYC).", "a search for a fragment's poses among spectators with the learned potential PET-MAD (114 atoms): 446 s on 16 vCPUs (AMD EPYC).", "r²SCAN+rVV10 single point on a slab in our DFT code, with a search for lower electronic states, 2 runs (110 to 114 atoms): 309 to 601 s each on 16 vCPUs (AMD EPYC, Intel Xeon).", "optB88-vdW single point on a slab in our DFT code, with a search for lower electronic states, 2 runs (110 to 114 atoms): 61 to 104 s each on 16 vCPUs (AMD EPYC).", "RPBE single point on a slab in our DFT code, with a search for lower electronic states, 2 runs (110 to 114 atoms): 54 to 122 s each on 16 vCPUs (AMD EPYC, Intel Xeon).", "rev-vdW-DF2 force constants of an adsorbate by finite differences in our DFT code (114 atoms): 682 s on 16 vCPUs (AMD EPYC)."]}